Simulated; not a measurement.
{"formula": "Li3VO4·6H2O", "space_group": "R3", "property": "lattice thermal conductivity", "of": {"temperature_K": 300}, "method": {"name": "the phonons' Boltzmann equation with three-phonon, four-phonon and isotope scattering, and wave-like tunnelling between branches, on forces from r²SCAN", "program": "The DFT code, and phono3py 4.13, with our own scripts for the force constants, the four-phonon rates and the isotopes' scattering", "known_error": "In our test of r²SCAN near 300 K on 44 crystals that are bonded in three dimensions, it lay typically 13% above single crystals' measured values and 50% above polycrystals', and one in ten was off by a factor of 2. None of those was a metal or a magnet, or held hydrogen. Our first tests had four-phonon rates from the quartic constants alone. With this record's method, on r²SCAN's or r²SCAN+rVV10's forces from the DFT code, 68 crystals' conductivities near 300 K lay a median of 12% above their measured values, and missed them by a factor of 1.3 on average. Most of those have no molecular ion."}, "notes": ["The crystal is taken as perfectly ordered, and any mixing of its elements on one kind of site, as in a solid solution, would usually lower the conductivity, and greatly if their masses differ widely.", "The conductivity is a mean over directions, for the perfect lattice as it is at 0 K, whether or not that survives to this temperature.", "The force constants were fitted to the forces in 92 randomly displaced supercells, with Born charges found by perturbation theory with r²SCAN.", "The strongest bonds set the cubic forces' share, which says little of a loosely held atom.", "The carriers' medians are weighted by the heat that each mode carries, and that of the free path needn't be the product of the other two. These medians follow whichever modes still carry the heat, so more scattering can raise them.", "Branches are counted from the lowest at each wavevector.", "The phonons' mesh has 375 wavevectors, and a listed mode's share of the heat is that of all its equivalent wavevectors together. The modes nearest Γ also stand for the longer waves that the mesh misses, so their shares, and those of the lowest frequencies, depend on the mesh.", "Tunnelling between branches is in the conductivity, and is left out of the shares of the heat and of the medians.", "Hydrogen's zero-point motion is large, and its effect on the force constants is left out. In our test, r²SCAN gave LiH 1.5 times its measured conductivity, and NaH 3 times a pressed pellet's.", "An element's sites are numbered in the order in which the structure lists them.", "Wavevectors q are in the reciprocal axes of the conventional cell.", "The remaining notes are on the crystal's structure and ground state.", "In a chromate or an alkali metal's vanadate, the gap in r²SCAN can be too wide, as four were by 15 to 23% in our tests."], "values": {"conductivity_W_per_m_K": 3.2, "conductivity_by_axis_W_per_m_K": {"a": 3.2, "b": 3.2, "c": 3.1}, "isotopically_pure_conductivity_W_per_m_K": 3.2, "conductivity_in_100_nm_grains_W_per_m_K": 2.4, "conductivity_by_axis_within_one_100_nm_grain_W_per_m_K": {"a": 2.4, "b": 2.4, "c": 2.4}, "frequency_below_which_heat_is_carried_in_100_nm_grains_cm-1": {"50%": 56, "90%": 177}, "percent_of_heat_by_the_lowest_three_branches_in_100_nm_grains": 78, "lattice_thermal_diffusivity_mm2_per_s": 1.4, "isochoric_heat_capacity_MJ_per_m3_K": 2.31, "heat_carriers": {"median_free_path_nm": null, "median_speed_km_per_s": 2.6, "median_lifetime_ps": null, "percent_of_heat_capacity_that_carries_half_the_heat": null}, "frequency_below_which_heat_is_carried_cm-1": {"50%": 48, "90%": 139}, "percent_of_heat_by_frequency_cm-1": {"0 to 25": 9, "25 to 50": 43, "50 to 75": 26, "75 to 100": 8, "100 to 125": 3, "125 to 150": 2, "150 to 175": 2, "175 to 200": 1, "200 to 225": 2, "over 225": 4}, "percent_of_heat_by_branch": {"1": 32, "2": 31, "3": 22, "4": 2, "5": 1, "6": 1, "7 to 78": 11}, "modes_that_carry_the_most_heat": [{"branch": 3, "at": "q = (1/5, 0, 0)", "equivalent_wavevectors": 6, "frequency_cm-1": 47, "speed_km_per_s": 5.6, "lifetime_ps": null, "percent_of_heat": null}, {"branch": 2, "at": "q = (1/5, 0, 0)", "equivalent_wavevectors": 6, "frequency_cm-1": 26, "speed_km_per_s": 3.3, "lifetime_ps": null, "percent_of_heat": null}, {"branch": 1, "at": "q = (1/5, 0, 0)", "equivalent_wavevectors": 6, "frequency_cm-1": 19, "speed_km_per_s": 2.6, "lifetime_ps": null, "percent_of_heat": null}, {"branch": 3, "at": "q = (1/5, 0, 1/5)", "equivalent_wavevectors": 6, "frequency_cm-1": 64, "speed_km_per_s": 5.1, "lifetime_ps": null, "percent_of_heat": null}, {"branch": 3, "at": "q = (0, 1/5, 1/5)", "equivalent_wavevectors": 6, "frequency_cm-1": 61, "speed_km_per_s": 4.8, "lifetime_ps": null, "percent_of_heat": null}, {"branch": 1, "at": "q = (0, 1/5, 1/5)", "equivalent_wavevectors": 6, "frequency_cm-1": 33, "speed_km_per_s": 3.0, "lifetime_ps": null, "percent_of_heat": null}, {"branch": 2, "at": "q = (0, 1/5, 1/5)", "equivalent_wavevectors": 6, "frequency_cm-1": 35, "speed_km_per_s": 3.1, "lifetime_ps": null, "percent_of_heat": null}, {"branch": 1, "at": "q = (1/5, 0, 1/5)", "equivalent_wavevectors": 6, "frequency_cm-1": 29, "speed_km_per_s": 2.8, "lifetime_ps": null, "percent_of_heat": null}], "heat_capacity_weighted_anharmonic_linewidth_percent_of_frequency": 3.0, "cubic_forces_at_classical_thermal_displacements_percent_of_harmonic": 21, "four_phonon_percent_of_heat_carrying_phonons_scattering": 10, "tunnelling_percent_of_conductivity": 16}, "structure": {"cell": {"a": 9.581, "c": 8.663}, "sites": [["Li", "9b", 0.0385, 0.8146, 0], ["V", "3a", 0, 0, 0.564], ["O", "3a", 0, 0, 0.3662], ["O", "9b", 0.0102, 0.7609, 0.2242], ["O", "9b", 0.1646, 0.4624, 0.6022], ["O", "9b", 0.1822, 0.0344, 0.6323], ["H", "9b", 0.0017, 0.8491, 0.2767], ["H", "9b", 0.0854, 0.3462, 0.618], ["H", "9b", 0.1191, 0.781, 0.2553], ["H", "9b", 0.1726, 0.4724, 0.4873]], "relaxed_in": "r²SCAN", "starting_structure": "a calculated one from the Materials Project"}, "ground_state": {"method": "r²SCAN", "program": "dft", "energy_above_hull_meV_per_atom": 5, "magnetic_order": "none"}, "notes_on_the_results": {"notes": ["The isotopes' scattering is by Tamura's formula, with each atom's density of modes from our own sum over 12,820 wavevectors, in place of phono3py's widths.", "The four-phonon rates are our own sum of the golden rule. Beside the quartic constants, their amplitude has the cubic ones in second order, which cancel much of the quartic term where stiff bonds swing.", "Resonances, which the three-phonon rates already count, are subtracted from the four-phonon ones, and a rate that then falls below zero is set to zero.", "In a piezoelectric crystal single modes' lifetimes are sensitive to the dynamical quadrupoles, which are left out. So the listed modes have no lifetimes or shares of the heat, and only the speed is given for the carriers.", "The conductivity would be 10% higher without four-phonon scattering, and unchanged in the relaxation-time approximation.", "Our own correction for the longest sound waves, which phono3py's mesh samples poorly, gives 15% of the conductivity.", "The grains' walls are taken to scatter every phonon. The conductivity in grains includes 0.52 W/(m K) of tunnelling, which was calculated again with the walls' scattering added to the modes' widths. The values by axis within one grain include tunnelling.", "Tunnelling isn't calculated again for the mean values without four-phonon scattering and with one isotope of each element, but is held at 0.52 W/(m K).", "By the fitted force constants, the lowest optical mode at Γ is 103 cm⁻¹, with 87% of its kinetic energy on O (29% on O4 and 22% on O2); and the lowest mode of the waves that double the cell, at q = (1/2, 0, 1/2), is 57 cm⁻¹, with 65% of its kinetic energy on O (29% on O4 and 19% on O3) and 27% on V. A mode can be low because its atoms are heavy, so these shares needn't show which atom is held most loosely.", "A separate calculation of its harmonic spectrum, by frozen waves, found no imaginary mode at its own wavevectors."]}, "run_times": {"this_property": ["Drawing of randomly displaced supercells: 4 s on 4 vCPUs (AMD EPYC).", "r²SCAN single point, 84 runs: from 5 s (104 atoms, 4 k-points) to 15 s (130 atoms, 2×2×2 k-mesh) on 16 vCPUs, summing to 13 min.", "r²SCAN single point, 12 runs: from 9 s (104 atoms, 2 k-points) to 15 s (78 atoms, 4 k-points) on 4 vCPUs (AMD EPYC), summing to 2.5 min.", "r²SCAN DFPT permittivity and Born charges with their ground state (26 atoms, 54 k-points, further k-points of its own for the field's response): 13 s on 16 vCPUs (AMD EPYC).", "phono3py and our own script, phonon Boltzmann transport with three-phonon scattering and randomly sampled four-phonon processes, after a fit of force constants to given forces (26 atoms, 375 three-phonon q-points): 27 min on 16 vCPUs (Intel Xeon).", "Together these used 11 vCPU-hours."]}}